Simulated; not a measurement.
{"formula": "K2CdFeO4", "space_group": "I-4", "property": "refractive index and optical absorption", "method": {"name": "r²SCAN+U by independent particles, moved to HSE06's gap, without excitons, local fields, phonons or spin–orbit coupling", "program": "dft", "known_error": "We have no test on magnets, and in our tests on 54 other crystals with direct gaps over 1.2 eV, it missed the refractive index measured below the gap by 3% on average."}, "notes": ["In a magnet one shift for all transitions is crude, and those within an ion's own shell, which colour many such crystals, are missing.", "The onsets share the error of HSE06's gap. In our tests on 44 magnetic insulators of 3d metals, HSE06 missed the measured gap, mostly an edge of absorption, by 0.7 eV on average, and was usually too wide.", "The remaining notes are on the crystal's structure and ground state.", "In our tests on oxides, the gap in r²SCAN with a U missed measured ones by 0.5 eV on average, and was about as often too wide as too narrow.", "r²SCAN+U can choose the wrong magnetic order, or give one to a crystal that really has none."], "values": {"refractive_index_at_long_wavelengths": 1.96, "electronic_permittivity": 3.85, "refractive_index_at_589_nm": 2.11, "refractive_index_at_589_nm_by_polarisation": {"across c": 2.21, "along c": 1.9}, "birefringence_at_long_wavelengths": 0.23, "birefringence_at_589_nm": 0.303, "abbe_number": null, "onset_of_direct_absorption_at_1_per_μm_eV": 2.67, "onset_above_band_gap_eV": 0.05, "onset_of_direct_absorption_at_10_per_μm_eV": 2.79, "direct_absorption_at_589_nm_per_μm": 0, "efficiency_of_an_ideal_solar_cell_0.5_μm_thick_by_direct_absorption_percent": 9.5}, "structure": {"cell": {"a": 5.983, "c": 7.182}, "sites": [["K", "2a", 0, 0, 0], ["K", "2c", 0, 0.5, 0.25], ["Cd", "2b", 0, 0, 0.5], ["Fe", "2d", 0, 0.5, 0.75], ["O", "8g", 0.1575, 0.275, 0.6485]], "relaxed_in": "r²SCAN+U (U = 2.5 eV on Fe)", "starting_structure": "a calculated one from the Alexandria database"}, "ground_state": {"method": "r²SCAN+U", "program": "dft", "energy_above_hull_meV_per_atom": 51, "magnetic_order": "antiferromagnetic"}, "notes_on_the_results": {"notes": ["Every transition is moved up by 1.24 eV, which makes the least direct gap 2.62 eV, as in HSE06. That is also its band gap.", "The transition across r²SCAN+U's least direct gap is weak: its Kane energy 2|p|²/m is 0.02 eV, as a mean over polarisations (0.02 across c and 0.00 along c). That is summed over the 2 transitions within about 0.03 eV of the lowest. The first transition at that point whose mean Kane energy is 1 eV or more lies 1.91 eV higher.", "Some polarisation reaches 1 per μm at 2.65 eV, and at 2.74 eV all of them do, a spread of 0.09 eV. By axis, it is first reached at 2.65 eV across c and 2.74 eV along c.", "Up to 10 eV, the mean ε₂, smoothed by 0.1 eV, has peaks of 3.0 at 2.9 eV, 3.5 at 4.7 eV, 3.8 at 6.3 eV and 1.8 at 8.3 eV.", "The mean index rises by 0.2337 from 656 to 486 nm, for an Abbe number of 4.8, which doesn't count, since the crystal absorbs at or near those wavelengths.", "Sunlight (AM1.5G) offers 4.9 mA/cm² above the band gap of 2.62 eV, of which a film 500 nm thick on a mirror, with no reflection at its front, absorbs 4.4. With only the radiative loss of a perfect absorber with that gap, a film's efficiency would be 9.5%."]}, "run_times": {"this_property": ["HSE06 single point with band energies (32 atoms, 16 k-points, bands at 2 k-points, spin-polarised): 2.4 min on 32 vCPUs (Intel Xeon).", "r²SCAN+U single point with independent-particle optics (32 atoms, 128 k-points, 281 bands, k·p interpolation between the k-points, spin-polarised): 5.2 min on 16 vCPUs (Intel Xeon).", "r²SCAN+U single point with independent-particle optics (32 atoms, 128 k-points, 1 k-point for the optics, 63 empty bands, spin-polarised): 1.9 min on 16 vCPUs (Intel Xeon).", "Together these used 3.2 vCPU-hours."]}}